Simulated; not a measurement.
{"series": "Y in the voids of amorphous mononitrides", "what_changes": "the metal", "about": "These values are gathered from the members' own records, and the series may have further members that aren't given here. A pair of members is compared in the methods that have both. The methods disagree on it if two put it in opposite orders, each by more than any stated margin, and it's otherwise too close to tell if one is within that margin. Signs are counted likewise. A percentage is null where the mean size is within the margin. Agreement between methods doesn't show that they're right.", "quantities": [{"quantity": "the mean solution energy of an extra atom that was put into a void, against its element, in eV", "methods_and_checks": ["Plane-wave PAW DFT, on paths that a learned potential proposed, in cells of 100 to 120 atoms that learned potentials quenched. The other methods are single points on them, and PBEsol's and RPBE's are scaled to their own volumes. This missed its check. It rests on three loose measurements of Cu's activation energy, with a mark of 25% on average. The last probably includes the energy of solution, and our mean top over the element is 58% under it. We found no value that we could use for amorphous Ta–N, Ta–Si–N, Ti–Si–N, W–N or a carbide. In 32 scored cases in metallic glasses the same barrier was on average 53% off, and too low in all. So these single hops' barriers and rates shouldn't be taken for those of long-range diffusion. No solution energy was checked. Sites differ, so in nitrides and carbides a case's mean solution energy has a standard error of about 0.24 eV (34% of its typical size), and its mean barrier one of 0.23 eV (18%). In other hosts those are 0.16 eV (26%) and 0.18 eV (16%)."], "members": [{"member": "amorphous TiN", "note": "3 of 4 places gave a value. Its record has doubts on 1 of 4 places.", "r²SCAN": -0.29, "PBEsol": -0.8, "RPBE": -0.13}, {"member": "amorphous VN"}, {"member": "amorphous NbN", "note": "In 1 of 6 places it took a host atom's site. Its record has doubts on 3 of 6 places.", "r²SCAN": -1.2, "PBEsol": -1.55, "RPBE": -0.88}, {"member": "amorphous MoN", "note": "In 1 of 6 places it took a host atom's site. Its record has doubts on 2 of 6 places.", "r²SCAN": -2.6, "PBEsol": -2.76, "RPBE": -1.96}, {"member": "amorphous TaN", "note": "In 1 of 6 places it took a host atom's site. Its record has doubts on 1 of 6 places.", "PBEsol": -1.47, "RPBE": -0.68}, {"member": "amorphous WN", "note": "Its record has doubts on 3 of 6 places.", "r²SCAN": -2.83, "PBEsol": -3.12, "RPBE": -2.27}]}, {"quantity": "the mean barrier of the lowest single hop that was found from where it came to rest, in eV", "methods_and_checks": ["Plane-wave PAW DFT, on paths that a learned potential proposed, in cells of 100 to 120 atoms that learned potentials quenched. The other methods are single points on them, and PBEsol's and RPBE's are scaled to their own volumes. This missed its check. It rests on three loose measurements of Cu's activation energy, with a mark of 25% on average. The last probably includes the energy of solution, and our mean top over the element is 58% under it. We found no value that we could use for amorphous Ta–N, Ta–Si–N, Ti–Si–N, W–N or a carbide. In 32 scored cases in metallic glasses the same barrier was on average 53% off, and too low in all. So these single hops' barriers and rates shouldn't be taken for those of long-range diffusion. No solution energy was checked. Sites differ, so in nitrides and carbides a case's mean solution energy has a standard error of about 0.24 eV (34% of its typical size), and its mean barrier one of 0.23 eV (18%). In other hosts those are 0.16 eV (26%) and 0.18 eV (16%)."], "members": [{"member": "amorphous TiN", "note": "3 of 4 places gave a value. Its record has doubts on 1 of 4 places.", "r²SCAN": 2.15, "PBEsol": 2.2, "RPBE": 1.95}, {"member": "amorphous VN"}, {"member": "amorphous NbN", "note": "In 1 of 6 places it took a host atom's site. Its record has doubts on 3 of 6 places.", "r²SCAN": 2.78, "PBEsol": 2.83, "RPBE": 2.49}, {"member": "amorphous MoN", "note": "In 1 of 6 places it took a host atom's site. Its record has doubts on 2 of 6 places.", "r²SCAN": 1.9, "PBEsol": 1.92, "RPBE": 1.69}, {"member": "amorphous TaN", "note": "In 1 of 6 places it took a host atom's site. Its record has doubts on 1 of 6 places.", "r²SCAN": 2.76, "PBEsol": 2.73, "RPBE": 2.44}, {"member": "amorphous WN", "note": "Its record has doubts on 3 of 6 places.", "PBEsol": 1.96, "RPBE": 1.71}]}, {"quantity": "the mean energy at that hop's top, against the guest's element, in eV", "methods_and_checks": ["Plane-wave PAW DFT, on paths that a learned potential proposed, in cells of 100 to 120 atoms that learned potentials quenched. The other methods are single points on them, and PBEsol's and RPBE's are scaled to their own volumes. This missed its check. It rests on three loose measurements of Cu's activation energy, with a mark of 25% on average. The last probably includes the energy of solution, and our mean top over the element is 58% under it. We found no value that we could use for amorphous Ta–N, Ta–Si–N, Ti–Si–N, W–N or a carbide. In 32 scored cases in metallic glasses the same barrier was on average 53% off, and too low in all. So these single hops' barriers and rates shouldn't be taken for those of long-range diffusion. No solution energy was checked. Sites differ, so in nitrides and carbides a case's mean solution energy has a standard error of about 0.24 eV (34% of its typical size), and its mean barrier one of 0.23 eV (18%). In other hosts those are 0.16 eV (26%) and 0.18 eV (16%)."]}]}